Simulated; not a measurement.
{"fragment": "CH2CHOH", "formula": "C2H4O", "face": "Ru(0001)", "about": "Part of a network of reactions for the thermal atomic layer deposition of Ru on itself. The slab was cut from the crystal at rev-vdW-DF2's lattice (a = 2.711, c = 4.276 Å), and is 6.4 Å thick, with its lowest 50% of atoms held. In rev-vdW-DF2's tests of this slab with Cl, CO and an adatom, a finer k-mesh than the energies' moved an energy of adsorption by up to 0.01 eV (0.5%), a wider cell (where the site was the same) by 0.01 eV (0.6%), and more held layers by 0.07 eV (3.3%), where the percentages are of those energies' mean size.", "method": "Plane-wave PAW DFT. rev-vdW-DF2 made the structures and vibrations, from starts that learned potentials proposed, and r²SCAN+rVV10, optB88-vdW and RPBE are single points on those structures. optB88-vdW is close kin to rev-vdW-DF2, so their agreement shows little, and RPBE has no dispersion, so it binds large fragments too weakly. A star marks what is adsorbed. Each fragment is alone in its cell on a clean face, where a film that grows is crowded and rough. Energies are electronic, with no zero-point energy unless they say so. The slab is Ru64, with its lowest 32 atoms held, in a cell of 1.02 nm² by 22.5 Å, with a dipole correction. Its k-mesh is 2×2 shifted for structures and 3×3 shifted for energies, which are extrapolated from a Gaussian smearing of 0.2 eV. Each energy had a search for lower electronic states. rev-vdW-DF2's also tested for a magnet, and the other methods have spin only where it found one. Free molecules and solids were relaxed in rev-vdW-DF2 too, in cells and meshes of their own, and each method has one cutoff for them and the slab. Atoms count as bonded within 1.22 times the sum of their covalent radii plus 0.1 Å, and hollows of different stacking aren't told apart. Wavenumbers are with the slab held still, so by the reduced mass the stretch of a bond to one of its atoms is too low, by up to about half where that atom is much the lighter.", "search": "The learned potential PET-MAD relaxed 112 starts, which were made by docking it at random sites. It then tried 64 changes to the lowest. Another learned potential relaxed 144 more starts. DFT relaxed 5 of the proposed structures.", "known_errors": ["Against 9 binding energies of H, O and small molecules on Ru, Rh and Ir, derived from measurements, the mean absolute error was 0.33 eV (29% of the mean size) in rev-vdW-DF2, 0.49 (43%) in r²SCAN+rVV10, 0.33 (29%) in optB88-vdW and 0.29 (25%) in RPBE. In rev-vdW-DF2, all of them were too strong. RPBE's error is mostly that of NH₃ and two alkanes, which it binds too weakly or not at all. In rev-vdW-DF2, 7 differences between them of over 0.2 eV (0.61 on average) were 25% off, and 100% had the right sign. So rev-vdW-DF2 missed our pass mark (0.2 eV and 25%, with differences under 50% off and 85% right in sign). Trends between faces are barely tested. No measured case had a halogen, a precursor or a large ligand, or was on Mo or a compound.", "A random 75 early fragments were searched again, about three times as hard and from another seed. In rev-vdW-DF2 that found a state over 0.1 eV lower (3% of a mean formation energy) in 6 of them, by at most 0.8 eV. The larger ones among them had had about 50 to 65 starts on PET-MAD, where later ones have 112."], "adsorption_energy_eV": {"reaction": "CH2CHOH(g) → CH2CHOH*", "rev-vdW-DF2": -1.53, "r²SCAN+rVV10": -1.83, "optB88-vdW": -1.41, "RPBE": -0.42, "range": "1.41 eV, 109% of their mean size (0.42 eV without RPBE)", "signs": "agree"}, "formation_energy_eV": {"reaction": "2 CH4(g) + H2O(g) → CH2CHOH* + 3 H2(g)", "rev-vdW-DF2": 1.42, "r²SCAN+rVV10": 1.44, "optB88-vdW": 1.5, "RPBE": 2.74, "range": "1.32 eV, 74% of their mean size (0.08 eV without RPBE)", "signs": "agree"}, "desorption": {"about": "Whole, by detailed balance with an ideal gas, assuming that every collision sticks with no barrier, on 15 sites a nm². It may react sooner. The adsorbate's atoms vibrate harmonically on a rigid slab, with imaginary modes and those under 50 cm⁻¹ raised to that, which understates the entropy of what is loosely bound.", "°C": [200, 300, 400], "rev-vdW-DF2_zero_point_change_on_adsorbing_eV": -0.01, "free_energy_of_adsorption_at_10_Pa_eV": {"rev-vdW-DF2": [-0.22, 0.05, 0.33], "r²SCAN+rVV10": [-0.52, -0.24, 0.03], "optB88-vdW": [-0.1, 0.18, 0.45]}, "log10_rate_constant_per_s": {"rev-vdW-DF2": [1.7, 4.5, 6.5], "r²SCAN+rVV10": [-1.5, 1.9, 4.2], "optB88-vdW": [3.0, 5.6, 7.4], "range": [4.5, 3.7, 3.2]}, "unbound_at_this_structure_or_too_weakly_bound_for_a_rate_in": ["RPBE"]}, "in_rev-vdW-DF2": {"bonded": "C to 2 Ru; H to 1 Ru; C to 1 Ru; O to 1 Ru", "bonds_to_the_slab_Å": {"C1–Ru(s)": [2.23, 2.34], "H2–Ru(s)": [2.0], "C4–Ru(s)": [2.12], "O6–Ru(s)": [2.29]}, "own_bonds_Å": {"C1–H2": 1.15, "C1–H3": 1.1, "C1–C4": 1.45, "C4–H5": 1.09, "C4–O6": 1.44, "O6–H7": 0.98}, "bader_charge_e": -0.28, "bader_charges_e": {"C1": -0.25, "H2": 0.03, "H3": 0.06, "C4": 0.3, "H5": 0.07, "O6": -1.04, "H7": 0.56}, "work_function_eV": {"clean": 5.3, "with_it": 4.56}, "d_band_centre_of_the_bonded_atoms_when_clean_eV": -1.46, "largest_move_of_a_slab_atom_Å": 0.12, "wavenumbers_cm-1": "119 139 196 274 357 464 488 537 683 796 863 1030 1041 1066 1171 1304 1356 2466 2968 3045 3496", "poses_and_their_eV_above_it_on_the_structures_mesh": [["C to 2 Ru; H to 1 Ru; C to 1 Ru; O to 1 Ru", 0.0], ["C to 1 Ru (×2); O to 1 Ru", 0.12], ["C to 3 Ru; H to 1 Ru; C to 1 Ru", 0.19], ["C to 2 Ru; C to 1 Ru; O to 1 Ru", 0.22]], "structure_Å": "C1 0.00 0.00 1.84; H2 -0.23 -1.11 1.99; H3 -0.76 0.60 2.36; C4 1.39 0.31 2.11; H5 1.67 1.08 2.84; O6 2.20 -0.88 2.23; H7 3.13 -0.61 2.41; Ru(s) -0.35 -1.42 0.02; Ru(s) 1.06 0.91 0.11; Ru(s) 2.42 -1.41 0.02"}, "run_times": ["a search for a fragment's poses with the learned potential PET-MAD (71 atoms): 430 s on 16 vCPUs (AMD EPYC).", "relaxations with a learned potential, and not DFT (71 atoms): 20 s on one shared H100.", "rev-vdW-DF2 relaxation of a slab, 6 runs (64 to 71 atoms): 29 to 132 s each on 16 vCPUs (AMD EPYC).", "rev-vdW-DF2 single point on a slab, with a search for lower electronic states, 3 runs (64 to 71 atoms): 16 to 329 s each on 16 vCPUs (AMD EPYC).", "r²SCAN+rVV10 single point on a slab, with a search for lower electronic states, 2 runs (64 to 71 atoms): 130 to 209 s each on 16 vCPUs (AMD EPYC).", "optB88-vdW single point on a slab, with a search for lower electronic states, 2 runs (64 to 71 atoms): 32 to 51 s each on 16 vCPUs (AMD EPYC).", "RPBE single point on a slab, with a search for lower electronic states, 2 runs (64 to 71 atoms): 24 to 55 s each on 16 vCPUs (AMD EPYC).", "rev-vdW-DF2 force constants of an adsorbate by finite differences in the DFT code, 2 runs (71 atoms): 294 to 392 s each on 16 vCPUs (AMD EPYC)."]}